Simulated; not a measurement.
{"formula": "La3AgO6", "space_group": "P2/m", "property": "Seebeck coefficient against doping and temperature", "of": {"carriers": "holes"}, "method": {"name": "Boltzmann equation at a constant relaxation time, on HSE06's bands with spin–orbit coupling", "program": "The DFT code and BoltzTraP2 26.3.1", "known_error": "In our only tests with gaps over 1 eV in r²SCAN, on three oxides and TiCoSb, whose gaps reach 2.2 eV, it fell short of all 14 measured coefficients, typically by a third. Our tests had bands that were fitted to HSE06's levels at fewer k-points."}, "notes": ["Each mass is that of one parabolic band with as many holes and the same conductivity or Seebeck coefficient.", "The values without an axis are for grains of all orientations side by side. In so low a symmetry the axes are the conductivity's principal ones, which are found anew at each doping and temperature.", "While one sign of carrier conducts, the coefficient depends on how the relaxation time changes with energy, and not on its length. The second set of values has scattering in proportion to the density of states, which in doped crystals missed measurements by more, nearly always falling short, and sometimes had the wrong sign.", "Doping only moves the Fermi level in the static crystal's bands, which is crude at 10²¹ per cm³. Phonon drag and polarons are left out, and whether the crystal can be so doped or so heated isn't calculated.", "The remaining notes are on the crystal's structure and ground state.", "In our tests on oxides and fluorides of Cu or Ag that is beyond divalent, the gap in r²SCAN was typically 45 to 65% narrower than HSE06's, which may itself be too wide."], "caution": "Some of these results are doubtful; see the notes after them.", "values": {"net_doping_per_cm3": [1e+18, 1e+19, 1e+20, 1e+21], "seebeck_coefficient_microvolt_per_K": {"300 K": [638, 440, 247, 103], "600 K": [750, 551, 355, 175], "900 K": [814, 615, 418, 227]}, "seebeck_coefficient_with_scattering_by_density_of_states_microvolt_per_K": {"300 K": [587, 389, 194, 16], "600 K": [672, 473, 276, 87], "900 K": [734, 535, 337, 144]}, "seebeck_coefficient_by_axis_microvolt_per_K": {"best conducting": {"300 K": [620, 422, 227, 127], "600 K": [723, 524, 328, 185], "900 K": [818, 619, 421, 227]}, "second": {"300 K": [659, 461, 268, 67], "600 K": [767, 569, 372, 151], "900 K": [799, 601, 404, 217]}, "third": {"300 K": [651, 454, 262, 126], "600 K": [772, 574, 378, 196], "900 K": [831, 633, 435, 242]}}, "conductivity_over_relaxation_time_1e18_per_ohm_m_s": {"300 K": [0.01, 0.1, 1.0, 8.3], "600 K": [0.0069, 0.068, 0.67, 5.6], "900 K": [0.0044, 0.044, 0.44, 3.9]}, "conductivity_over_relaxation_time_by_axis_1e18_per_ohm_m_s": {"best conducting": {"300 K": [0.016, 0.16, 1.5, 10], "600 K": [0.0086, 0.085, 0.83, 7.1], "900 K": [0.0054, 0.054, 0.53, 4.9]}, "second": {"300 K": [0.0099, 0.099, 1.0, 9.9], "600 K": [0.0079, 0.079, 0.78, 6.2], "900 K": [0.005, 0.05, 0.49, 4.2]}, "third": {"300 K": [0.0052, 0.052, 0.52, 5.0], "600 K": [0.0041, 0.041, 0.41, 3.7], "900 K": [0.0029, 0.029, 0.29, 2.7]}}, "fermi_level_below_the_valence_band_top_eV": {"300 K": [-0.13, -0.07, 0.0, 0.1], "600 K": [-0.33, -0.21, -0.09, 0.05], "900 K": [-0.57, -0.39, -0.21, -0.02]}, "conductivity_mass_in_electron_masses": {"300 K": [2.7, 2.7, 2.8, 3.4], "600 K": [4.1, 4.1, 4.2, 5.0], "900 K": [6.4, 6.4, 6.4, 7.2]}, "seebeck_mass_in_electron_masses": {"300 K": [3.1, 3.1, 3.1, 3.7], "600 K": [3.6, 3.6, 3.7, 3.9], "900 K": [4.0, 4.0, 4.0, 4.0]}, "highest_power_factor_over_relaxation_time_1e10_W_per_m_K2_s": {"300 K": 8.8, "600 K": 17, "900 K": 20}, "doping_at_that_power_factor_per_cm3": {"300 K": 1e+21, "600 K": 1e+21, "900 K": 1e+21}, "seebeck_coefficient_at_that_power_factor_microvolt_per_K": {"300 K": 103, "600 K": 175, "900 K": 227}, "gap_of_these_bands_eV": 2.47}, "structure": {"cell": {"a": 3.979, "b": 5.754, "c": 6.978, "beta": 104.16}, "sites": [["Ag", "1a", 0, 0, 0], ["La", "1c", 0, 0, 0.5], ["La", "2n", 0.3854, 0.5, 0.2258], ["O", "2l", 0.5, 0.2538, 0.5], ["O", "4o", 0.1375, 0.2487, 0.8332]], "relaxed_in": "r²SCAN", "starting_structure": "a calculated one, made by putting other elements into a structure from the Materials Project or the Crystallography Open Database and relaxing it with the learned potential PET-OMat"}, "ground_state": {"method": "r²SCAN", "program": "dft", "energy_above_hull_meV_per_atom": 0, "magnetic_order": "none"}, "notes_on_the_results": {"notes": ["HSE06's levels were calculated at every k-point. A rough fit to them, from r²SCAN's bands, served only to choose the first of those k-points.", "The bands have a gap of 2.47 eV, against a gap of 1.42 eV in r²SCAN with spin–orbit coupling. HSE06 places f bands only roughly, so these results would be unreliable if the narrow f bands of La lay near a band edge, which this calculation doesn't tell.", "Within 0.3 eV of their top, the valence bands have maxima at the zone-boundary point k = (0.5, 0, 0) (one valley), at the zone-boundary point k = (0.5, 0.5, −0.5) (one valley, 0.13 eV lower), at the zone-boundary point k = (0, 0.5, 0.5) (one valley, 0.13 eV lower), at the zone-boundary point k = (0, 0, 0.5) (one valley, 0.22 eV lower) and further off at other points. Here k is in the reciprocal axes of the conventional cell. Valleys with a barrier of under 15 meV between them count as one. Where two bands cross, the interpolation can make the crossing look like a valley.", "The sums count the calculated bands' states within 1.2 eV of the band edges, with BoltzTraP2's limit on the Fermi function's argument (fd._FD_XMAX) set to 60. For the second set, our script finds the mean squared velocity at each energy in bins of 0.005 meV, on up to eight randomly shifted k-meshes.", "BoltzTraP2 interpolated the bands from 303 k-points that symmetry leaves distinct, and misses further points near the edges by about 1 meV. As a check, the sums were repeated with those further points in the interpolation, with other random shifts. That changes the given tables of Seebeck coefficients and conductivities by 1% or less, with a coefficient's size taken as at least 86 μV/K and at most 500.", "The highest power factor is sought among the dopings of 10¹⁷ to 10²¹ per cm³ that give the coefficient the carriers' own sign, and leave the Fermi level within 0.5 eV of the gap. At 300, 600 and 900 K it is still rising at one of those limits.", "The remaining notes are on the crystal's structure and ground state.", "The crystal's relaxation began in space group P-1 with 10 atoms in the primitive cell, and ended within 0.03 Å of the higher symmetry of space group P2/m."]}, "run_times": {"this_property": ["r²SCAN+SOC single point with band energies, 5 runs (10 atoms, 60 k-points): from 10 s (bands at 7 k-points) to 29 s (bands at 123 k-points) on 16 vCPUs (AMD EPYC), summing to 93 s.", "Gaussian-process model of a hybrid's correction to the bands, 4 runs: 2 to 3 s each on 4 vCPUs (AMD EPYC), summing to 10 s.", "HSE06+SOC single point with band energies, 3 runs (10 atoms, 32 k-points, light settings): from 68 s (bands at 20 k-points) to 75 s (bands at 16 k-points) on 16 vCPUs (AMD EPYC), summing to 3.5 min.", "HSE06+SOC single point with band energies, 3 runs (10 atoms, 32 k-points, light settings): from 94 s (bands at 9 k-points) to 20 min (bands at 180 k-points) on 16 vCPUs (Intel Xeon), summing to 38 min.", "BoltzTraP2, band interpolation and Boltzmann transport, 2 runs (10 atoms, 11 bands): 17 s (303 irreducible k-points) and 19 s (343 irreducible k-points) on 4 vCPUs (AMD EPYC).", "BoltzTraP2, band interpolation and search for valleys (10 atoms, 11 bands, 303 irreducible k-points): 2 s on 4 vCPUs (AMD EPYC).", "Together these used 11 vCPU-hours."]}}